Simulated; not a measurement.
{"formula": "Co2VGe", "space_group": "Fm-3m", "property": "magnetocrystalline anisotropy and orbital moments", "method": {"name": "r²SCAN with spin–orbit coupling, by second variation with a local stand-in for r²SCAN's exchange–correlation kernel in the spins' response", "program": "dft", "known_error": "We haven't tested its orbital moments against measurements."}, "notes": ["Orbital moments are means over a site's atoms, within atomic spheres, in second variation, and positive where parallel to the atom's spin.", "The finest k-mesh has 729 points, with 39 empty bands and a smearing of 0.1 eV.", "The remaining notes are on the crystal's structure and ground state.", "r²SCAN puts the magnetic metals Cr, Fe and Co too low in energy beside many of their compounds, so one that has been made can seem unstable, most of all where that element is among its competing phases.", "r²SCAN can give a metal moments that are too large, or that the real one lacks, and can choose the wrong order."], "values": {"anisotropy_constant_MJ_per_m3": null, "spin_magnetisation_T": 0.75, "orbital_moments_μB": {"spins along a": {"Co": 0.026, "V": 0.002}}}, "structure": {"cell": {"a": 5.724}, "sites": [["Co", "8c", 0.25, 0.25, 0.25], ["V", "4a", 0, 0, 0], ["Ge", "4b", 0.5, 0.5, 0.5]], "relaxed_in": "r²SCAN", "starting_structure": "a calculated one from the Materials Project"}, "ground_state": {"method": "r²SCAN", "program": "dft", "energy_above_hull_meV_per_atom": 37, "magnetic_order": "ferromagnetic"}, "notes_on_the_results": {"notes": ["Spin–orbit coupling is added to the collinear state by second variation. In r²SCAN the spin moments within atomic spheres are Co 1.21, V 0.69 μB.", "The crystal and its order are cubic, so to second order in the coupling no direction is favoured. The fourth-order constant that is left isn't calculated. In a metal it is usually some hundredths of a MJ/m³, but can be much more where an atom has a large orbital moment."]}, "run_times": {"this_property": ["r²SCAN single point with force-theorem magnetic anisotropy (4 atoms, 9×9×9 k-mesh, spin-polarised): 43 s on 4 vCPUs (Intel Xeon)."]}}